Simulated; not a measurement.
{"material": "amorphous Ge₄₅Sb₂₅Te₃₀", "nominal_atomic_percent": {"Ge": 45.0, "Sb": 25.0, "Te": 30.0}, "how_its_cells_were_made": "A learned potential (a NEP) cooled 6 melts of about 100 atoms (starting temperature 1200 K) at 0.7 K/ps, under 0.3 GPa, and another, PET-MAD, annealed them. VASP, in r²SCAN+rVV10 without spin, then relaxed each glass's atoms and volume at 0 K. The melts were cooled under a load, which was chosen to bring six trial glasses near their measured densities. So fast a quench leaves more disorder than a real glass has, and the composition may really crystallise or unmix.", "cell": "Number 1 of 6. One cell's values scatter about the glass's.", "atoms_in_the_cell": {"Ge": 44, "Sb": 24, "Te": 29}, "structure": {"method": "A learned potential's quench, last relaxed in r²SCAN+rVV10 by our DFT code.", "cubic_cell_side_angstrom": 14.221, "positions_angstrom": {"Ge": [[3.42, 3.0, 1.37], [11.36, 3.76, 5.6], [7.72, 10.55, 10.78], [0.16, 10.81, 9.92], [4.95, 5.15, 3.58], [11.73, 10.66, 1.89], [10.68, 4.27, 9.63], [1.81, 3.79, 8.86], [9.46, 3.96, 13.25], [1.39, 12.25, 11.55], [0.41, 11.9, 13.79], [9.92, 0.59, 7.95], [8.6, 3.67, 10.85], [12.5, 10.68, 13.72], [6.15, 12.53, 7.08], [3.68, 11.9, 12.59], [9.04, 0.17, 5.64], [6.65, 12.42, 2.6], [5.31, 10.47, 3.31], [11.77, 13.36, 8.75], [4.11, 4.71, 10.04], [7.22, 6.72, 6.8], [8.78, 5.48, 2.94], [12.72, 3.92, 10.99], [10.24, 1.97, 4.38], [6.58, 0.47, 5.84], [6.85, 6.49, 4.24], [13.21, 8.81, 6.05], [7.18, 7.17, 9.41], [10.54, 5.86, 4.67], [9.65, 7.23, 6.5], [0.25, 10.82, 7.43], [2.39, 1.61, 9.82], [6.55, 5.27, 10.93], [11.23, 2.75, 7.81], [2.86, 10.33, 3.06], [0.85, 0.4, 11.27], [10.79, 6.44, 8.53], [12.06, 13.01, 4.9], [1.79, 10.16, 0.75], [2.83, 2.84, 13.18], [4.08, 3.44, 5.16], [8.6, 5.87, 0.36], [0.44, 5.43, 10.24]], "Sb": [[13.13, 8.28, 12.64], [8.22, 2.93, 3.01], [5.85, 0.69, 3.28], [2.82, 10.34, 6.88], [11.66, 10.95, 9.86], [13.9, 3.19, 4.88], [7.64, 12.52, 0.03], [2.23, 4.93, 6.44], [5.62, 2.57, 7.23], [6.14, 6.34, 13.57], [13.87, 2.19, 7.59], [8.83, 12.0, 4.24], [10.12, 8.01, 14.12], [10.53, 11.88, 12.33], [3.06, 1.46, 3.58], [3.3, 6.68, 2.14], [13.77, 13.42, 6.99], [4.06, 12.21, 8.73], [9.39, 1.87, 0.65], [1.0, 13.94, 1.15], [5.83, 4.03, 1.28], [12.64, 1.02, 10.49], [10.18, 8.67, 2.75], [0.41, 1.81, 13.45]], "Te": [[5.57, 9.17, 9.96], [2.6, 5.37, 12.34], [12.0, 4.54, 13.42], [3.92, 9.5, 13.59], [2.2, 8.13, 4.31], [3.09, 0.4, 7.61], [6.04, 12.59, 11.65], [3.89, 6.63, 7.97], [3.72, 13.51, 0.49], [1.14, 8.58, 10.82], [6.92, 1.11, 13.87], [0.32, 7.99, 0.84], [2.59, 12.27, 4.83], [7.96, 4.13, 6.67], [10.69, 9.61, 6.4], [4.48, 1.87, 11.36], [7.7, 9.33, 13.52], [13.58, 11.17, 3.69], [9.59, 7.87, 10.44], [8.3, 11.95, 8.42], [1.39, 4.6, 1.86], [12.6, 1.03, 3.4], [8.29, 1.11, 10.01], [6.46, 8.33, 2.38], [10.31, 12.88, 1.81], [6.36, 10.26, 5.73], [12.5, 7.14, 3.56], [11.65, 0.16, 12.94], [13.27, 6.55, 7.79]]}}, "density": {"method": "The volume that VASP's r²SCAN+rVV10 gave after the learned potential's quench.", "known_error": "It was about 4% under the measured density in 32 chalcogenide glasses and films.", "g_per_cm3": 5.67}, "thermal_conductivity": {"method": "Calculated by the harmonic theory of Allen and Feldman, in r²SCAN+rVV10 without spin, by our plane-wave PAW DFT code. That relaxed the cell's atoms again at its volume, to 0.003 eV/Å, and found its force constants by perturbation theory, at 300 eV and Γ. They were interpolated to 4×4×4 wavevectors. The long-ranged forces of the Born charges are left out in this cell, where the filled and empty levels at that k-point, which may be a defect's, lie within 0.5 eV, and the levels there are smeared by 0.05 eV. A mode's diffusivity sums its couplings to the others by the heat flux, and we gave that sum's delta function a Gaussian's standard deviation of 0.37 meV, which is four spacings of the lower half of the modes. The modes have Bose–Einstein statistics, and the structure is frozen at every temperature. Anharmonicity, the long free paths of sound waves, any electrons' heat and a film's interfaces are left out.", "known_error": "It usually reads low, and it failed its check on changes. For about 35 chalcogenide glasses and films at room temperature, it gave a median of about 0.75 of the measured value, and 0.6 to 1.15 for eight in ten. Most bulk selenides read about 0.7, as did Ge₂Sb₂Te₅, the best-measured film, while one laboratory's films and two Te-rich glasses mostly read high. It followed the changes among bulk Ge–Ga–Se glasses, but among like tellurides it did worse than assuming none. Other temperatures are unchecked, and many such glasses soften or crystallise below 600 K.", "at_300_k_w_per_m_k": 0.172, "along_x_y_and_z_at_300_k_w_per_m_k": [0.163, 0.168, 0.186], "by_temperature_w_per_m_k": {"100 K": 0.16, "150 K": 0.167, "200 K": 0.17, "250 K": 0.172, "300 K": 0.172, "400 K": 0.173, "500 K": 0.173, "600 K": 0.174}}, "run_times": ["r²SCAN+rVV10 relaxation, perturbation theory and Allen–Feldman sums in our DFT code (97 atoms): 815 s on 16 vCPUs (AMD EPYC)."]}